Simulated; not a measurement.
{"formula": "Cs2KAuF6", "space_group": "Fm-3m", "property": "Mössbauer parameters", "of": {"nucleus": "197Au"}, "method": {"name": "r²SCAN", "program": "dft", "known_error": "In our tests on ten salts, and no alloy, its splittings missed the measured ones by 0.4 mm/s on average, and by as much where they were small."}, "notes": ["The parameters are for atoms at rest. They are calculated with harder PAW data than usual. Velocities are for the γ ray of 77.3 keV.", "The hyperfine field rests on the calculated magnetic order, leaves out its orbital and dipolar parts, which can be as large, and isn't given as a value. It has hardly been tested at this nucleus, and may be several times off.", "The line was fitted to shifts from −1.47 to +2.45 mm/s, so one outside that range may be further off.", "The values leave out spin–orbit coupling.", "The remaining notes are on the crystal's structure and ground state.", "r²SCAN can choose the wrong magnetic order, or give one to a crystal that really has none."], "caution": "The crystal's structure or ground state is in some doubt; see the notes after the results.", "structure": {"cell": {"a": 9.276}, "sites": [["Cs", "8c", 0.25, 0.25, 0.25], ["K", "4a", 0, 0, 0], ["Au", "4b", 0.5, 0.5, 0.5], ["F", "24e", 0.2717, 0, 0]], "relaxed_in": "r²SCAN", "starting_structure": "a calculated one from the Materials Project"}, "values": {"sites": {"Au": {"isomer_shift_mm_per_s": null, "quadrupole_splitting_mm_per_s": 0, "contact_hyperfine_field_T": null}}}, "ground_state": {"method": "r²SCAN", "program": "dft", "energy_above_hull_meV_per_atom": 25, "magnetic_order": "antiferromagnetic"}, "notes_on_the_results": {"notes": ["At Au the isomer shift comes out as −4.08 mm/s.", "At Au the calculation gives a contact hyperfine field of size 212.9 T.", "By Löwdin's projections, Au's d orbitals hold 8.85 electrons. These counts move charge from anions to cations, so they compare only between sites with like neighbours, and to about 0.03 electron.", "The isomer shift is against a source in Pt, from the density at the nucleus by a straight line that is fitted to the measured shifts of 12 sites. It misses those by nearly a fifth of their range, so the shift isn't given as a value.", "The remaining notes are on the crystal's structure and ground state.", "Without a U, the gap in r²SCAN of a compound with moments on an open d shell can be several times too narrow."]}, "run_times": {"this_property": ["r²SCAN single point with electric field gradients (20 atoms, 108 k-points, spin-polarised, 800 eV cutoff): 64 s on 16 vCPUs (Intel Xeon).", "r²SCAN single point (20 atoms, 108 k-points, spin-polarised): 31 s on 16 vCPUs (Intel Xeon).", "Together these used 25 vCPU-minutes."]}}